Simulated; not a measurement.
{"material": "amorphous Si₉₀H₁₀ at 2.199 g/cm³", "nominal_atomic_percent": {"H": 10.0, "Si": 90.0}, "how_its_cells_were_made": "Learned potentials (NEPs) cooled 6 melts of about 107 atoms (starting temperature 2100 to 2300 K) at 4.8 to 320 K/ps, at the stated density. Of several coolings of each, the amorphous one of lowest energy was annealed by the learned potential PET-MAD. The amorphous ones were 6 from NEP89. VASP, in r²SCAN+rVV10 without spin, then relaxed each glass's atoms at 0 K. Springs hindered gas molecules from forming while it was hot. The density is an input. So fast a quench leaves far more dangling bonds than a real film has, and the composition may really crystallise or unmix.", "cell": "Number 2 of 6. One cell's values scatter about the glass's.", "atoms_in_the_cell": {"H": 12, "Si": 99}, "structure": {"method": "A learned potential's quench, last relaxed in r²SCAN+rVV10 by our DFT code.", "cubic_cell_side_angstrom": 12.823, "positions_angstrom": {"H": [[3.55, 1.82, 0.48], [5.68, 4.83, 11.87], [8.23, 5.77, 0.05], [5.45, 6.14, 2.62], [8.74, 3.91, 10.46], [6.03, 1.71, 1.2], [3.34, 2.31, 2.24], [4.15, 4.16, 10.24], [4.76, 10.87, 1.71], [2.45, 12.65, 0.29], [10.55, 5.37, 12.16], [6.23, 4.59, 2.98]], "Si": [[6.89, 1.66, 2.43], [2.4, 2.43, 12.58], [5.72, 8.68, 9.48], [5.08, 7.58, 2.44], [11.22, 2.37, 4.3], [11.3, 1.97, 9.41], [9.09, 10.77, 0.56], [9.56, 0.47, 8.92], [1.45, 1.38, 7.32], [2.41, 6.69, 5.25], [9.95, 10.3, 10.61], [7.74, 8.14, 8.44], [10.34, 3.68, 2.54], [11.52, 10.29, 5.6], [1.25, 5.21, 8.88], [2.59, 2.38, 3.51], [10.73, 3.71, 7.97], [3.84, 12.44, 9.76], [6.78, 12.43, 3.5], [2.56, 4.88, 12.57], [4.99, 10.95, 3.2], [12.38, 3.52, 1.53], [1.74, 5.85, 1.8], [1.5, 0.3, 3.83], [10.66, 8.14, 11.18], [9.39, 9.39, 5.66], [12.73, 12.71, 2.06], [7.91, 6.32, 5.06], [4.58, 6.68, 9.52], [9.76, 2.89, 6.01], [5.63, 7.75, 0.15], [5.25, 9.64, 7.37], [6.31, 3.38, 3.86], [3.18, 10.46, 6.5], [5.41, 5.82, 7.52], [1.04, 4.13, 3.26], [6.71, 11.45, 7.58], [0.04, 11.97, 10.98], [3.28, 12.66, 7.42], [0.12, 7.54, 11.65], [4.96, 1.26, 6.39], [1.7, 9.53, 3.1], [12.55, 6.89, 1.13], [4.3, 3.02, 4.96], [1.78, 8.83, 10.43], [8.93, 4.66, 9.17], [7.82, 4.05, 5.54], [10.74, 11.92, 12.15], [5.99, 8.97, 4.05], [2.44, 7.25, 8.86], [9.13, 1.8, 1.78], [11.05, 7.12, 7.79], [4.64, 5.89, 11.78], [3.45, 10.45, 11.06], [3.68, 4.91, 6.21], [11.64, 6.83, 4.35], [10.64, 6.04, 2.41], [0.03, 1.02, 5.5], [12.62, 11.54, 7.44], [12.35, 5.26, 7.4], [3.91, 3.02, 9.32], [11.76, 4.51, 12.3], [10.87, 12.57, 5.46], [0.24, 1.61, 0.43], [0.57, 10.56, 1.31], [2.84, 7.49, 3.05], [12.51, 8.92, 7.44], [8.01, 0.24, 10.71], [7.85, 7.07, 0.69], [0.42, 5.42, 5.18], [9.9, 7.16, 5.84], [8.75, 11.4, 2.76], [0.55, 0.97, 9.45], [2.9, 11.19, 4.25], [12.39, 9.0, 3.9], [11.7, 8.98, 1.67], [9.03, 0.78, 6.63], [9.47, 6.95, 9.5], [7.06, 4.19, 7.77], [0.09, 10.15, 9.44], [6.36, 7.71, 6.37], [1.95, 8.41, 6.87], [11.33, 2.33, 11.69], [2.41, 3.6, 7.7], [9.46, 1.13, 12.36], [6.92, 0.1, 5.79], [8.3, 9.3, 3.64], [2.61, 1.5, 10.48], [8.62, 10.15, 7.68], [7.77, 10.86, 11.49], [10.54, 0.25, 3.05], [1.86, 11.46, 12.43], [8.56, 7.09, 2.88], [5.65, 9.68, 11.58], [10.49, 11.24, 8.55], [9.7, 8.55, 0.45], [5.82, 2.25, 8.31], [0.74, 5.36, 11.12], [6.12, 0.2, 9.35]]}}, "density": {"method": "It's an input.", "g_per_cm3": 2.2}, "pressure": {"method": "The static pressure at that density, in r²SCAN+rVV10 by our DFT code.", "known_error": "It was within 1.5 GPa of VASP's in 19 films. It depends on the quench, and isn't a prediction of a deposited film's stress.", "gpa": 1.0}, "thermal_conductivity": {"method": "Calculated by the harmonic theory of Allen and Feldman, in r²SCAN+rVV10 without spin, by our plane-wave PAW DFT code. That relaxed the cell's atoms again at its volume, to 0.003 eV/Å, and found its force constants by perturbation theory, at 500 eV and the k-point (¼, ¼, ¼). They were interpolated to 4×4×4 wavevectors. The long-ranged forces of the Born charges are left out in this cell, where the filled and empty levels at that k-point, which may be a defect's, lie within 0.5 eV, and the levels there are smeared by 0.05 eV. A mode's diffusivity sums its couplings to the others by the heat flux, and we gave that sum's delta function a Gaussian's standard deviation of 1.1 meV, which is four spacings of the lower half of the modes. The modes have Bose–Einstein statistics, and the structure is frozen at every temperature. Anharmonicity, the long free paths of sound waves, any electrons' heat and a film's interfaces are left out.", "known_error": "It failed its check, and can read far too low. For 17 films of silicon nitride, silicon and carbon at room temperature, it gave a median 0.7 of the measured value, and 0.4 to 1.0 for eight in ten. It told them apart no better than one constant does. Hydrogenated silicon came out at a third of the measured value, and a bulk diamond-like carbon at under a tenth. Three carbon films read 0.8 to 1.5 at room temperature, and 0.4 to 0.9 at 100 K.", "cautions": ["Some of these results are doubtful; see the notes after them."], "at_300_k_w_per_m_k": 0.649, "along_x_y_and_z_at_300_k_w_per_m_k": [0.672, 0.659, 0.617], "by_temperature_w_per_m_k": {"100 K": 0.394, "150 K": 0.513, "200 K": 0.582, "250 K": 0.623, "300 K": 0.649, "400 K": 0.678, "500 K": 0.692, "600 K": 0.7}, "notes_on_the_results": {"cautions": ["In this cell, halving or doubling the Gaussian changes the value at 100 K by 14%."]}}, "run_times": ["r²SCAN+rVV10 relaxation, perturbation theory and Allen–Feldman sums in our DFT code (111 atoms): 1,836 s on 16 vCPUs (AMD EPYC)."]}